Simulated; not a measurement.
{"formula": "Mn2Pd3Pt3", "space_group": "Pmmm", "property": "magnetocrystalline anisotropy and orbital moments", "method": {"name": "r²SCAN with spin–orbit coupling, in the projected form, by second variation, summed by tetrahedra", "program": "dft", "known_error": "On 20 ferromagnetic metals in our tests, given their measured structures and orders, it had the measured easy direction for 16 and the anisotropy constant within a factor of two for 10, but another order can reverse its sign. r²SCAN has no unique form for spins that can tilt. On 60 random magnets with small cells, in the DFT code but with smearing, older PAW data and coarser k-meshes, the spin–orbit part in its multicollinear form, which we trust less, differed from the projected form's by a median of 21%, and had the other sign for 6. In the projected form, second variation came within 10% of self-consistent runs for 56 of the 58 of those that had both."}, "notes": ["With so heavy an element, second variation can be a third off a self-consistent result.", "The anisotropy is for 0 K, and includes the dipolar energy. We haven't tested the orbital moments against measurements.", "An element's sites are numbered as they come in the structure.", "The remaining notes are on the crystal's structure and ground state.", "r²SCAN can give a metal moments that are too large, or that the real one lacks, and can choose the wrong order."], "structure": {"cell": {"a": 3.906, "b": 3.903, "c": 7.811}, "sites": [["Mn", "2q", 0, 0, 0.2495], ["Pd", "1e", 0, 0.5, 0], ["Pd", "2t", 0.5, 0.5, 0.2494], ["Pt", "1b", 0.5, 0, 0], ["Pt", "1d", 0.5, 0, 0.5], ["Pt", "1g", 0, 0.5, 0.5]], "relaxed_in": "r²SCAN", "starting_structure": "a calculated one from the Alexandria database"}, "values": {"anisotropy_constant_MJ_per_m3": 0.82, "anisotropy_energy_meV_per_magnetic_atom": 0.3, "easy_axis": "c", "hard_axis": "b", "direction_is_clear_of_the_k_point_error": true, "orbital_moments_μB": {"spins along c": {"Mn": 0.021, "Pd1": 0.004, "Pd2": 0.009, "Pt1": 0.052}, "spins along a": {"Mn": 0.026, "Pd1": 0.007, "Pd2": -0.001, "Pt1": 0.064}}}, "ground_state": {"method": "r²SCAN", "program": "dft", "energy_above_hull_meV_per_atom": 0, "magnetic_order": "antiferromagnetic"}, "notes_on_the_results": {"notes": ["In the calculated order, spins are opposed in 1/6 of the Mn–Mn pairs at 3.90 Å and in 1/3 at 5.52 Å. The real crystal's pattern can be another.", "Spin–orbit coupling is added to the collinear state by second variation. In r²SCAN the spin moments within atomic spheres are Mn ±4.12, Pd1 ±0.23, Pd2 ±0.19, Pt1 ±0.25 μB.", "The easiest direction is c. Spins along a cost 0.304 meV per magnetic atom more, and along b, the hardest, 0.609. The barrier between the first two is K = 0.82 MJ/m³, to within about 0.15 from the k-points and how they are summed.", "In meV per magnetic atom, the energy along a less that along c is made of +0.316 from spin–orbit coupling in second variation with smearing, +0.115 from removing the smearing and −0.126 from the dipolar fields between the atoms (without a sample's shape). Half the change in each element's spin–orbit energy is Mn −0.112, Pd +0.038, Pt +0.340. That splits what two elements cause together equally between them, and would add up to the first part if second order were exact.", "Orbital moments are means over a site's atoms, projected on orthogonalised (Löwdin) atomic orbitals, in second variation, and positive where parallel to the atom's spin.", "The dipolar part is summed over the spin density of the run without spin–orbit coupling. It leaves out each atom's field on itself, taking an atom to be all the points that lie nearest to it.", "In its projected form, r²SCAN sees the spin density only along the direction that is being tested, so a tilt of the spins away from that direction has no exchange field.", "The finest k-mesh has 4,536 points. The directions' energies are summed on it by tetrahedra, which have no smearing but converge more slowly with the k-mesh. The density, the spin and orbital moments and the elements' shares have a Gaussian smearing of 0.1 eV. The PAW data and the cutoff, of 627 eV, are the defaults of the DFT code."]}, "run_times": {"this_property": ["r²SCAN single point (16 atoms, 168 k-points, spin-polarised): 7.1 min on 8 vCPUs (Intel Xeon).", "NumPy and SciPy, dipolar sum over the spin density: 38 s on 8 vCPUs (Intel Xeon).", "r²SCAN single point with force-theorem magnetic anisotropy, continued from the converged state, 2 runs (16 atoms, 168 k-points, spin-polarised): 14 min (1,344-point k-mesh for the non-self-consistent bands) and 38 min (4,536-point k-mesh for the non-self-consistent bands) on 8 vCPUs (Intel Xeon).", "Together these used 7.9 vCPU-hours."]}}